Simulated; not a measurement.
{"formula": "CaGaNpCl6", "space_group": "P-31c", "property": "magnetic ground state among collinear orders", "method": {"name": "r²SCAN+rVV10", "program": "dft", "known_error": "On compounds of Ce, Yb and the actinides in our tests, it told rightly whether a magnet has a net moment or is an antiferromagnet in 29 of 41, and gave moments to 30 of 43 that have no magnetic order."}, "notes": ["The moments are spins alone, and a site's is that within a sphere whose radius is about 0.4 of its atom's shortest bond.", "The values with spin–orbit coupling rest on a further run, with no atom moved and the spins started along c. All the others leave it out. A small change in an actinide's spin doesn't show that the coupling matters little.", "A partly filled 5f shell has several states in r²SCAN, and a calculation can end in one that is up to 0.1 eV per atom above the lowest, with another gap and another ranking of the magnetic orders.", "The moments on neptunium are the spins alone, without the orbital moment, which opposes the spin and is usually as large or larger. The real moments on neptunium, and their order, may be quite different, or they may vanish.", "This is the lowest state found from six collinear starts.", "r²SCAN puts the filled 5f levels of neptunium too high and the empty ones too low, so the real gap may be much wider than r²SCAN's, as it was by 1.5 to 2 eV in our tests of three dioxides.", "With spin–orbit coupling a gap in r²SCAN+rVV10 is usually too narrow, so it needn't be nearer the real one than the gap without."], "caution": "Some of these results are doubtful; see the notes after them.", "structure": {"cell": {"a": 7.163, "c": 12.128}, "sites": [["Ca", "2c", "1/3", "2/3", 0.25], ["Ga", "2b", 0, 0, 0], ["Np", "2d", "2/3", "1/3", 0.25], ["Cl", "12i", -0.0028, 0.3554, 0.6286]], "relaxed_in": "r²SCAN+rVV10", "starting_structure": "a calculated one from the Alexandria database"}, "values": {"magnetic_order": "ferromagnetic", "kind_of_order_is_decided_in_this_method": false, "net_moment_μB_per_formula_unit": 4.0, "magnetisation_T": 0.17, "site_moments_μB": {"Np": 3.68}, "with_spin_orbit": {"sizes_of_spin_moments_μB": {"Np": 3.55}, "net_spin_moment_μB_per_formula_unit": 3.87}, "without_it_on_the_same_k_points": {"sizes_of_spin_moments_μB": {"Np": 3.68}, "net_spin_moment_μB_per_formula_unit": 4.0}}, "ground_state": {"method": "r²SCAN+rVV10", "program": "dft", "energy_above_hull_meV_per_atom": 122}, "notes_on_the_results": {"notes": ["The magnetic order is undecided, since the lowest states are too close to rank with confidence. One of them has opposed spins and no net moment, and the values are for another. The spins lie 7.2 Å or more apart and hardly couple, so they would be paramagnetic at all but the lowest temperatures."]}}